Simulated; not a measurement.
{"formula": "La9In3C2", "space_group": "P-3m1", "property": "surface energy and work function", "of": {"face": "(1 0 -1 0)", "termination": "half a plane of LaIn, with 2 La at 1.08 Å beneath it as cut"}, "method": {"name": "r²SCAN on a slab", "program": "dft", "known_error": "In our r²SCAN tests on four faces of Fe and Ni, work functions were 0.25 to 1.0 eV too low, and Fe's mean surface energy matched measurement; other magnets' are untested."}, "notes": ["The slab was started in the crystal's magnetic order, and no other was tried at the face.", "The surface stress is rough: in our test on one face of a metal, it went from 0.8 to 1.9 N/m with the mesh and the thickness.", "The cut leaves half of one plane on each side, and a face that ends in a whole plane can have very different values.", "The cut breaks 15.1 La–In (3.67 to 3.68 Å), 15.1 La–La (3.63 to 3.77 Å) and 1.5 La–C (2.67 Å) bonds per nm², for the two new faces together.", "The slab is bare and stoichiometric. A learned potential (PET-OMat) chose its cut and starting positions, from which r²SCAN relaxed it. A reconstruction may have been missed, and no other thickness was tried.", "The remaining notes are on the crystal's structure and ground state.", "r²SCAN can give a metal moments that are too large, or that the real one lacks, and can choose the wrong order."], "caution": "The crystal's structure or ground state is in some doubt; see the notes after the results.", "structure": {"cell": {"a": 7.339, "c": 9.027}, "sites": [["La", "3e", 0.5, 0, 0], ["La", "6i", 0.1707, 0.8293, 0.329], ["In", "1a", 0, 0, 0], ["In", "2d", "1/3", "2/3", 0.6665], ["C", "2d", "1/3", "2/3", 0.1808]], "relaxed_in": "r²SCAN", "starting_structure": "a calculated one from the Alexandria database", "slab": {"atoms": 56, "thickness_A": 12.7, "surface_cell": {"a": 7.34, "b": 18.05, "gamma": 90.0}}}, "values": {"surface_energy_J_per_m2": 0.83, "work_function_eV": 2.85, "tensile_surface_stress_averaged_over_directions_N_per_m": 0.6, "outer_atoms_move_out_from_slab_middle_A": {"La": -0.3, "In": -0.54}}, "ground_state": {"method": "r²SCAN", "program": "dft", "energy_above_hull_meV_per_atom": 0, "magnetic_order": "ferromagnetic", "kind_of_order_is_decided_in_this_method": false}, "notes_on_the_results": {"notes": ["Another cut of this face gives 0.83 J/m², as the mean of its two sides.", "The remaining notes are on the crystal's structure and ground state.", "The magnetic order is undecided, since a rougher run with opposed spins, which are slight within the atomic spheres, ended near or below parallel spins and wasn't followed up."]}, "run_times": {"this_property": ["The learned potential PET-OMat, first guess at the structure, which DFT may not use (14 atoms): 9 s on 4 vCPUs (Intel Xeon).", "The learned potential PET-OMat, screening and relaxations of candidate slabs, 3 runs (at most 96 atoms): from 60 s (1 face) to 4.0 min (12 faces) on 16 vCPUs (AMD EPYC), summing to 6.0 min.", "r²SCAN relaxation in a fixed cell, 4 runs (spin-polarised, cell with vacuum): from 2.3 min (28 atoms, 25 k-points, 5 steps) to 12 min (56 atoms, 10 k-points, 7 steps) on 16 vCPUs, summing to 23 min.", "r²SCAN single point, 8 runs (spin-polarised): from 79 s (14 atoms, 8×8×8 k-mesh) to 14 min (56 atoms, 24 k-points, cell with vacuum) on 16 vCPUs, summing to 47 min.", "Together these used 20 vCPU-hours.", "These runs were for 4 cuts of its faces together."]}}